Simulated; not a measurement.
{"molecule": "HfF(NH2)", "what": "How amidofluorohafnium ionises, takes up an electron and breaks into ions, in the gas", "formula": "H2FHfN", "ligands": {"NH2": "amido"}, "about": "Each species is calculated as one molecule in vacuum, in its lowest form found. Molecules are chosen to fill series, and some have never been made.", "series": ["The ions of MF(NH2), in the gas", "The ions of Hf(NH2)X, in the gas", "The ions of HfFX, in the gas", "The ions of HfFₙ(NH2), in the gas", "The ions of HfF₂₋ₙ(NH2)ₙ, in the gas", "Ions by the loss of F from MF(NH2), in the gas", "Ions by the loss of X from Hf(NH2)X, in the gas", "Ions by the loss of F from HfFX, in the gas", "Ions by the loss of F from HfFₙ(NH2), in the gas", "Ions by the loss of NH2 from MF(NH2), in the gas", "Ions by the loss of NH2 from Hf(NH2)X, in the gas", "Ions by the loss of X from HfFX, in the gas", "Ions by the loss of NH2 from HfFₙ(NH2), in the gas"], "method": {"program": "PySCF 2.15.1, with density fitting. Our own code converges most of its orbitals, by direct minimisation, moves the atoms, and does some of its sums in a faster order.", "structures": "Relaxed in ωB97X-D3(BJ) and def2-TZVP (def2-SVP on C and H past 12 atoms), with core potentials beyond Kr, and with diffuse s and p functions for an anion. Differences of its forces gave the harmonic vibrations. Hirshfeld's charges and spins rest on spherical, spin-restricted Hartree–Fock atoms in their ground configurations, with fractional fillings.", "search": "A neutral's shapes, conformers and spins were searched with the learned potential OrbMol-v2, and then with DFT. Each ion was relaxed in its likely spins, first in def2-SVP, from the neutral's structure, from forms that the potential proposed and, with up to 8 atoms, from stretched and bent ones. It's the lowest form that any start reached, even if its bonds changed. Other isomers weren't searched for, and may lie lower.", "energies": "Differences of single points on those structures, with all electrons and scalar relativity (X2C), in x2c-TZVPPall with diffuse s, p and d functions (on H, x2c-TZVPall with a diffuse s). Each electronic state is the lowest found in ωB97X-D3(BJ), and the other methods start from it. Open shells are unrestricted, and so is a singlet where that was found to lower it. The main method is ωB97M-V, whose VV10 term is added after convergence, and B2GP-PLYP is a double hybrid. Each species has the spin that is lowest in ωB97M-V, unless all three other functionals put another lower. PBE0, and r²SCAN more so, tend to spread a hole or an extra electron too widely, which makes such ions too stable. An anion counts only if it holds its electron, in ωB97M-V and at its own structure, since the energy of one that doesn't depends on the basis.", "CCSD(T)": "On BHandHLYP's determinant of the same state, in x2c-QZVPPall with diffuse s to f functions (on H, x2c-TZVPPall with diffuse s and p). The empty orbitals are cut to the natural ones with fillings over about 10⁻⁴, and MP2 adds the rest. The valence is correlated, with the outer core of groups 1 to 12 and the filled d shell of groups 13 and 14. It isn't extrapolated to a complete basis.", "shared_terms": "Every method's value includes the same spin–orbit shift, from two-component X2C with Boettger's screening, in a split-valence basis, with 30% exact and 70% non-collinear Slater exchange, whose spin part is scaled where a transition metal's spin would otherwise change. In tests that scaling itself lowered a state by up to 0.14 eV (2% of an ionisation energy), and which states had it isn't recorded. The shift can also miss much of a degenerate level's lowering, which matters most in small radicals of heavy metals. Adiabatic values and thresholds are for 0 K, with the same unscaled zero-point energies. Vertical ones have none. An affinity is positive where the anion lies below the neutral.", "neutrals_whose_search_was_refined_in_PBE0-D3(BJ)_in_dft": ["HfF", "NH2"]}, "checks_against_measurements": ["On 24 measured vertical ionisation energies of transition metals' compounds (d⁰ and d¹⁰ halides and oxides, metallocenes and two carbonyls), ωB97M-V is off by a mean of 0.22 eV (2.3%), which passes the limit of 5% that was set beforehand, as do its trends. It had no case like this one, so this counts as unchecked.", "On 23 measured adiabatic ionisation energies of transition metals' compounds (small oxides, carbonyls, Cp compounds and three monofluorides), ωB97M-V is off by a mean of 0.22 eV (2.9%), which passes the limit of 5% that was set beforehand, as do its trends. It had no case like this one, so this counts as unchecked.", "On 36 measured adiabatic electron affinities of transition metals' compounds (mostly oxides and carbonyls, with only two halides), ωB97M-V is off by a mean of 0.20 eV (9.8%), which passes the limit of 12% that was set beforehand, as do its trends. It had no case like this one, so this counts as unchecked.", "On 14 measured vertical detachment energies (two thirds of them of metal halides' closed-shell anions), ωB97M-V is off by a mean of 0.13 eV (2.7%), but that is too few to judge. It gave no value for 1 more. Its mean signed error is -2.0%, and its largest is 0.22 eV. Its differences between related molecules are 17% off, and 5 of the 5 that are clearly not zero have the right sign. The other methods' mean errors are PBE0-D3(BJ) 11.1% on 14, r²SCAN-D4 15.0% on 14, B2GP-PLYP-D3(BJ) 5.4% on 14, CCSD(T) 1.2% on 14.", "On 16 measured thresholds of dissociative ionisation (of halomethanes, three hydrides and three carbonyls), ωB97M-V is off by a mean of 0.25 eV (2.1%), which passes the limit of 3% that was set beforehand, as do its trends. It had no case like this one, so this counts as unchecked.", "Vertical affinities and the other thresholds have no check of their own."], "check_of_the_search": "120 of these molecules, of up to 25 atoms, were drawn at random and calculated again from other starts, with twice the search. Of 63 main-group ones, 59 kept their ionisation energies and adiabatic affinity within 0.05 eV (about 0.5% of an ionisation energy), and in 1 a value changed by over 0.2 eV or only one search found the ion. Of 57 with a transition metal, 54 kept their ionisation energies and adiabatic affinity within 0.05 eV (about 0.5% of an ionisation energy), and in none a value changed by over 0.2 eV or only one search found the ion.", "check_in_a_second_code": "Psi4 1.11 repeated ωB97M-V's single points for 56 small molecules drawn at random, from its own first guess and with no search for the electronic state. Of 99 adiabatic ionisation energies and affinities, 88 agree within 0.02 eV (about 0.2% of an ionisation energy, or 1% of an affinity), and 9 differ by over 0.1 eV. In 8 of those Psi4's total energies are the higher, as they would be if it stopped in a higher state. The median difference is 0.3 meV. ", "doubts": ["Some of these results are doubtful; see the notes after them."], "ionisation": {"vertical_ionisation_energy": {"eV": {"ωB97M-V": 7.28, "PBE0-D3(BJ)": 7.06, "r²SCAN-D4": 7.06, "B2GP-PLYP-D3(BJ)": 7.15, "CCSD(T)": 7.34}, "agreement": "They agree on its sign, and span 0.28 eV (4% of ωB97M-V's).", "of_which_eV": {"spin–orbit": 0.05}}, "adiabatic_ionisation_energy": {"eV": {"ωB97M-V": 7.0, "PBE0-D3(BJ)": 6.73, "r²SCAN-D4": 6.68, "B2GP-PLYP-D3(BJ)": 6.89, "CCSD(T)": 7.1}, "agreement": "They agree on its sign, and span 0.42 eV (6% of ωB97M-V's).", "of_which_eV": {"zero-point": 0.03, "spin–orbit": 0.02}}, "the_ion's_relaxation_from_the_neutral's_structure_in_ωB97M-V_eV": -0.29, "the_orbital_that_is_emptied_in_ωB97M-V": {"percent_on": {"Hf 6s": 68, "Hf 5d": 24, "beyond the free atoms' filled and partly filled shells": 6}, "rms_radius_Å": 1.8, "without_that_electron_it_is_a": "doublet"}}, "attachment": {"anion's_vertical_detachment_energy": {"eV": {"ωB97M-V": 0.49, "PBE0-D3(BJ)": 0.7, "r²SCAN-D4": 0.64, "B2GP-PLYP-D3(BJ)": 0.53, "CCSD(T)": 0.5}, "agreement": "They agree on its sign, and span 0.21 eV (43% of ωB97M-V's).", "of_which_eV": {"spin–orbit": 0.05}}, "the_ion's_relaxation_from_the_neutral's_structure_in_ωB97M-V_eV": -0.08, "the_extra_electron's_orbital_in_the_relaxed_anion_in_ωB97M-V": {"percent_on": {"Hf 5d": 90, "beyond the free atoms' filled and partly filled shells": 9}, "rms_radius_Å": 1.7, "without_that_electron_it_is_a": "singlet"}}, "breaking": {"a_threshold_is": "The least energy that an electron has to bring, for two parts at rest in their lowest forms. An ion can appear later than that, since no barrier or rate of breaking is calculated, and attachment happens only at the molecule's resonances, which aren't calculated either. A negative threshold means that the step gives out energy. To break a bond into neutrals or an ion pair, an electron usually has to excite the molecule first, which can take several eV more than the energy given. Only the breaks that are listed were calculated, and another, such as one within a ligand or the loss of H2 or HX, may need less.", "breaks": [{"parts": [{"species": "Hf(NH2)", "name": "amidohafnium", "spins": {"Hf(NH2)": "doublet", "Hf(NH2)⁺": "singlet"}, "in_ωB97M-V_eV": {"adiabatic ionisation energy": 6.25}, "notes": ["The lowest form found of Hf(NH2)⁻ doesn't hold its electron in ωB97M-V."]}, {"species": "F", "name": "fluorine atom", "spins": {"F": "doublet", "F⁺": "triplet", "F⁻": "singlet"}, "in_ωB97M-V_eV": {"adiabatic ionisation energy": 17.43, "adiabatic electron affinity": 3.34}}], "thresholds": [{"bond dissociation energy at 0 K": "HfF(NH2) → Hf(NH2) + F", "eV": {"ωB97M-V": 6.84, "PBE0-D3(BJ)": 6.71, "r²SCAN-D4": 6.93, "B2GP-PLYP-D3(BJ)": 6.88, "CCSD(T)": 6.92}, "agreement": "They agree on its sign, and span 0.22 eV (3% of ωB97M-V's).", "of_which_eV": {"zero-point": -0.07, "spin–orbit": -0.13}}, {"dissociative ionisation": "e⁻ + HfF(NH2) → Hf(NH2)⁺ + F + 2 e⁻", "eV": {"ωB97M-V": 13.09, "PBE0-D3(BJ)": 12.96, "r²SCAN-D4": 13.14, "B2GP-PLYP-D3(BJ)": 13.15, "CCSD(T)": 13.24}, "agreement": "They agree on its sign, and span 0.28 eV (2% of ωB97M-V's).", "of_which_eV": {"zero-point": -0.05, "spin–orbit": -0.02}, "dissociation_energy_of_HfF(NH2)⁺_into_these_in_ωB97M-V_eV": 6.09}, {"dissociative ionisation": "e⁻ + HfF(NH2) → Hf(NH2) + F⁺ + 2 e⁻", "eV": {"ωB97M-V": 24.27, "PBE0-D3(BJ)": 24.14, "r²SCAN-D4": 24.45, "B2GP-PLYP-D3(BJ)": 24.25, "CCSD(T)": 24.25}, "agreement": "They agree on its sign, and span 0.31 eV (1% of ωB97M-V's).", "of_which_eV": {"zero-point": -0.07, "spin–orbit": -0.13}, "dissociation_energy_of_HfF(NH2)⁺_into_these_in_ωB97M-V_eV": 17.27}, {"dissociative attachment": "e⁻ + HfF(NH2) → Hf(NH2) + F⁻", "eV": {"ωB97M-V": 3.51, "PBE0-D3(BJ)": 3.49, "r²SCAN-D4": 3.64, "B2GP-PLYP-D3(BJ)": 3.53, "CCSD(T)": 3.58}, "agreement": "They agree on its sign, and span 0.15 eV (4% of ωB97M-V's).", "of_which_eV": {"zero-point": -0.07, "spin–orbit": -0.12}, "dissociation_energy_of_HfF(NH2)⁻_into_these_in_ωB97M-V_eV": 3.85}, {"ion pair": "e⁻ + HfF(NH2) → Hf(NH2)⁺ + F⁻ + e⁻", "eV": {"ωB97M-V": 9.75, "PBE0-D3(BJ)": 9.74, "r²SCAN-D4": 9.85, "B2GP-PLYP-D3(BJ)": 9.8, "CCSD(T)": 9.9}, "agreement": "They agree on its sign, and span 0.16 eV (2% of ωB97M-V's).", "of_which_eV": {"zero-point": -0.05, "spin–orbit": -0.02}}]}, {"parts": [{"species": "HfF", "name": "hafnium monofluoride", "spins": {"HfF": "doublet", "HfF⁺": "singlet", "HfF⁻": "triplet"}, "in_ωB97M-V_eV": {"adiabatic ionisation energy": 7.15, "adiabatic electron affinity": -0.01}}, {"species": "NH2", "name": "amino radical", "spins": {"NH2": "doublet", "NH2⁺": "triplet", "NH2⁻": "singlet"}, "in_ωB97M-V_eV": {"adiabatic ionisation energy": 11.11, "adiabatic electron affinity": 0.67}}], "thresholds": [{"bond dissociation energy at 0 K": "HfF(NH2) → HfF + NH2", "eV": {"ωB97M-V": 4.38, "PBE0-D3(BJ)": 4.32, "r²SCAN-D4": 4.38, "B2GP-PLYP-D3(BJ)": 4.43, "CCSD(T)": 4.44}, "agreement": "They agree on its sign, and span 0.12 eV (3% of ωB97M-V's).", "of_which_eV": {"zero-point": -0.13, "spin–orbit": -0.09}}, {"dissociative ionisation": "e⁻ + HfF(NH2) → HfF⁺ + NH2 + 2 e⁻", "eV": {"ωB97M-V": 11.53, "PBE0-D3(BJ)": 11.44, "r²SCAN-D4": 11.39, "B2GP-PLYP-D3(BJ)": 11.58, "CCSD(T)": 11.66}, "agreement": "They agree on its sign, and span 0.27 eV (2% of ωB97M-V's).", "of_which_eV": {"zero-point": -0.13, "spin–orbit": -0.03}, "dissociation_energy_of_HfF(NH2)⁺_into_these_in_ωB97M-V_eV": 4.53}, {"dissociative ionisation": "e⁻ + HfF(NH2) → HfF + NH2⁺ + 2 e⁻", "eV": {"ωB97M-V": 15.49, "PBE0-D3(BJ)": 15.42, "r²SCAN-D4": 15.46, "B2GP-PLYP-D3(BJ)": 15.51, "CCSD(T)": 15.57}, "agreement": "They agree on its sign, and span 0.15 eV (1% of ωB97M-V's).", "of_which_eV": {"zero-point": -0.19, "spin–orbit": -0.09}, "dissociation_energy_of_HfF(NH2)⁺_into_these_in_ωB97M-V_eV": 8.49}, {"dissociative attachment": "e⁻ + HfF(NH2) → HfF⁻ + NH2", "eV": {"ωB97M-V": 4.39, "PBE0-D3(BJ)": 4.11, "r²SCAN-D4": 4.08, "B2GP-PLYP-D3(BJ)": 4.39, "CCSD(T)": 4.33}, "agreement": "They agree on its sign, and span 0.31 eV (7% of ωB97M-V's).", "of_which_eV": {"zero-point": -0.14, "spin–orbit": 0.01}, "dissociation_energy_of_HfF(NH2)⁻_into_these_in_ωB97M-V_eV": 4.74}, {"dissociative attachment": "e⁻ + HfF(NH2) → HfF + NH2⁻", "eV": {"ωB97M-V": 3.71, "PBE0-D3(BJ)": 3.78, "r²SCAN-D4": 3.84, "B2GP-PLYP-D3(BJ)": 3.79, "CCSD(T)": 3.72}, "agreement": "They agree on its sign, and span 0.13 eV (4% of ωB97M-V's).", "of_which_eV": {"zero-point": -0.14, "spin–orbit": -0.09}, "dissociation_energy_of_HfF(NH2)⁻_into_these_in_ωB97M-V_eV": 4.05}, {"ion pair": "e⁻ + HfF(NH2) → HfF⁺ + NH2⁻ + e⁻", "eV": {"ωB97M-V": 10.86, "PBE0-D3(BJ)": 10.9, "r²SCAN-D4": 10.86, "B2GP-PLYP-D3(BJ)": 10.94, "CCSD(T)": 10.93}, "agreement": "They agree on its sign, and span 0.08 eV (1% of ωB97M-V's).", "of_which_eV": {"zero-point": -0.14, "spin–orbit": -0.03}}]}], "notes": ["In ωB97M-V the lowest dissociative ionisation here is e⁻ + HfF(NH2) → HfF⁺ + NH2 + 2 e⁻, at 11.53 eV. It's the lowest in the other methods too.", "In ωB97M-V the lowest dissociative attachment here is e⁻ + HfF(NH2) → Hf(NH2) + F⁻, at 3.51 eV. It's the lowest in the other methods too."]}, "structures": [{"species": "HfF(NH2)", "spin": "singlet", "spins_relaxed": ["singlet", "triplet"], "starts_relaxed": {"by the learned potential": 50, "by DFT": 11}, "in_ωB97X-D3(BJ)": {"parts": [{"part": "Hf", "count": 1, "Hirshfeld_charge_e": 0.44}, {"part": "F", "count": 1, "distances_Å": {"Hf–F": 1.901}, "Hirshfeld_charge_e": -0.28}, {"part": "NH2", "count": 1, "distances_Å": {"Hf–N": 1.994}, "Hirshfeld_charge_e": -0.16}], "angles_degrees": {"F–Hf–N": [128]}, "zero_point_energy_eV": 0.696, "harmonic_wavenumbers_cm⁻¹": "101 177 410 513 634 666 1548 3516 3655", "atoms_Å": "Hf 0.000 0.000 0.000; F -1.234 0.960 -1.080; N 0.199 0.038 1.984; H -0.289 0.539 2.713; H 0.918 -0.543 2.411"}}, {"species": "HfF(NH2)⁺", "spin": "doublet", "⟨S²⟩_in_ωB97M-V": 0.75, "starts_relaxed": {"by the learned potential": 20, "by DFT": 6}, "in_ωB97X-D3(BJ)": {"parts": [{"part": "Hf", "count": 1, "Hirshfeld_charge_e": 1.17, "Hirshfeld_spin": 0.98}, {"part": "F", "count": 1, "distances_Å": {"Hf–F": 1.841}, "Hirshfeld_charge_e": -0.19, "Hirshfeld_spin": 0.01}, {"part": "NH2", "count": 1, "distances_Å": {"Hf–N": 1.941}, "Hirshfeld_charge_e": 0.02, "Hirshfeld_spin": 0.01}], "angles_degrees": {"F–Hf–N": [106]}, "zero_point_energy_eV": 0.726, "harmonic_wavenumbers_cm⁻¹": "156 258 517 644 718 745 1550 3523 3602", "atoms_Å": "Hf 0.000 0.000 0.000; F 1.328 -0.049 -1.274; N -1.108 1.525 -0.463; H -1.939 1.849 0.025; H -0.935 2.137 -1.256"}}, {"species": "HfF(NH2)⁻", "spin": "doublet", "⟨S²⟩_in_ωB97M-V": 0.76, "spins_relaxed": ["doublet", "quartet"], "starts_relaxed": {"by the learned potential": 40, "by DFT": 8}, "in_ωB97X-D3(BJ)": {"parts": [{"part": "Hf", "count": 1, "Hirshfeld_charge_e": -0.29, "Hirshfeld_spin": 0.99}, {"part": "F", "count": 1, "distances_Å": {"Hf–F": 1.97}, "Hirshfeld_charge_e": -0.36, "Hirshfeld_spin": 0.0}, {"part": "NH2", "count": 1, "distances_Å": {"Hf–N": 2.076}, "Hirshfeld_charge_e": -0.34, "Hirshfeld_spin": 0.01}], "angles_degrees": {"F–Hf–N": [142]}, "zero_point_energy_eV": 0.656, "harmonic_wavenumbers_cm⁻¹": "83 118 318 331 532 570 1526 3467 3646", "atoms_Å": "Hf 0.000 0.000 0.000; F -1.041 0.919 -1.397; N 0.385 0.019 2.040; H 0.074 0.557 2.836; H 1.056 -0.679 2.361"}}], "notes_on_the_results": {"doubts": ["In ωB97M-V, Hf(NH2)⁺ is a mixture of spins (⟨S²⟩ is 0.18, against 0.00 for a pure singlet), and no energy is corrected for that.", "In ωB97M-V, HfF⁺ is a mixture of spins (⟨S²⟩ is 0.38, against 0.00 for a pure singlet), and no energy is corrected for that."]}, "run_times": ["search over shapes, conformers and spins, with the learned potential OrbMol-v2, 2 runs (4 to 5 atoms): 16 to 18 s each on 4 vCPUs (AMD EPYC).", "ωB97X-D3(BJ) relaxations of a neutral species, with its vibrations, and its single points in four functionals and with spin–orbit coupling, and its ions at that structure, its Hartree–Fock orbitals and its dipole in small fields, in PySCF, 5 runs (1 to 5 atoms): 14 to 621 s each on 4 vCPUs (AMD EPYC).", "CCSD(T) in a quadruple-zeta basis, in PySCF, 3 runs (5 atoms): 171 to 497 s each on 8 vCPUs (AMD EPYC).", "search over the ions' shapes, conformers and spins, with the learned potential OrbMol-v2, 3 runs (3 to 5 atoms): 16 to 26 s each on 4 vCPUs (AMD EPYC).", "ωB97X-D3(BJ) relaxations of a cation, with its vibrations, and its single points in four functionals and with spin–orbit coupling, in PySCF, 5 runs (1 to 5 atoms): 10 to 305 s each on 4 vCPUs (AMD EPYC, Intel Xeon).", "ωB97X-D3(BJ) relaxations of an anion, with its vibrations, and its single points in four functionals and with spin–orbit coupling, in PySCF, 4 runs (1 to 5 atoms): 13 to 488 s each on 4 vCPUs (AMD EPYC).", "CCSD(T) in a quadruple-zeta basis, in PySCF, 11 runs (1 to 4 atoms): 7 to 181 s each on 4 vCPUs (AMD EPYC, Intel Xeon).", "ωB97X-D3(BJ) relaxations of an anion, in PySCF (4 atoms): 341 s on 4 vCPUs (Intel Xeon).", "a repeat of a neutral's Hartree–Fock orbitals, in PySCF (5 atoms): 7 s on 16 vCPUs (AMD EPYC)."]}